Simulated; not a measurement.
{"material": "ZnO with Sc on 4.17% of the cation sites and compensating vacancies on 2.08% of the cation sites, stress-free", "wanted": "its permittivity, stiffness and piezoelectric constants", "series": ["ZnO with 2 X on cation sites and 1 cation vacancy, in a cell of 48 formula units, stress-free: the element X changes", "ZnO with 2n Sc on cation sites and n cation vacancies, in a cell of 48 formula units, stress-free: the number n changes"], "method": "Plane-wave PAW DFT in our DFT code, at 0 K, in a neutral periodic cell of 48 formula units, Zn45Sc2O48, with a smooth cutoff centred at 570 eV (510 in HSE06). Structures were searched with the learned potential PET-MAD, and relaxed on the forces of r²SCAN+rVV10. The cations are in one fixed quasi-random arrangement. Vacancies and guest anions are on the lowest sites that a search of the stress-free phase found. The cell's a and c are relaxed, and it keeps its hexagonal shape. Values in r²SCAN, PBEsol, LDA and HSE06 are each relaxed again in that functional, on its own lattice. Gaps are between the last filled and the first empty level on four k-points that include Γ, after a search for lower electronic states. Optical permittivities and Born charges are by perturbation theory, on k-points that our DFT code refines. The ions' harmonic response, the stiffness and the Berry phases are by finite differences on a shifted 2×2×2 k-mesh, and in HSE06 on those four points.", "definitions": "Permittivities are relative and at fixed strain, stiffnesses are at fixed field, and piezoelectric constants are the proper ones. All are those of one domain, with no part from moving walls, hopping defects or a change of phase. Axis 3 is c, from a cation to the anion that it bonds along c, and the tensors are averaged about it. d33f = e33/C33 and e31f = e31 − e33·C13/C33 are a clamped film's, kt² = e33²/(e33² + ε₀·ε33·C33), and the sound speed is the longitudinal one at open circuit. The effective polar frequency is that at which one vibration with all the Born charges' strength would give the ions' part of the permittivity. The shifts are means along axis 3, for a field or a strain along it, and linearity is tested only there. Coordinations are Hoppe's effective ones.", "known_errors": ["Mean errors of r²SCAN+rVV10 against measurements at room temperature, with marks that were set beforehand: undoped wurtzites' stiffness, 5% on 15 values (mark 10%); undoped wurtzites' piezoelectric constants, 17% on 6 values (mark 20%); undoped wurtzites' static permittivity, 8% on 5 values (mark 15%); d33 in wurtzite alloys other than AlScN, 57% on 4 values (mark 30%), which misses; their gain in d33, 37% on 6 changes with doping (mark 50%); wurtzites' optical permittivity, 12% on 11 values (mark 10%) and 37% on 5 changes with doping (mark 50%), which misses.", "For ZnO and its alloys alone, the sizes were off by these amounts: static permittivity +12 to +18% (2 values); constants e +9 to +43% (3 values); constants d +71 to +122% (2 values); stiffness −19 to +14% (5 values); optical permittivity +13 to +20% (7 values).", "Most alloys' measured values are films' or resonators', and laboratories differ by up to about half, so that error may not all be the method's. Strained films, GaN's piezoelectric constants and hosts other than AlN, GaN and ZnO weren't checked against measurements.", "Against denser k-meshes, in three alloys, the semilocal permittivities, stiffnesses and e33 moved by 0.2% at most, and the shears' e by under 2%.", "In 8 polar cells VASP, along our DFT code's patterns of shifts, differed on average by 12.6% in the ions' part of ε33, 1.2% in e33 and 0.3% in C33.", "In 12 nitride alloys, the standard deviation between two or three quasi-random arrangements was 0 to 8% in e33, 1 to 12% in d33f and 0 to 5% in ε33."], "doubts": ["Some of these results are doubtful; see the notes after them."], "phases": {"wurtzite": {"static_permittivity_33": {"r²SCAN+rVV10": 11.35, "r²SCAN": 11.01, "PBEsol": 11.35, "LDA": 12.61, "HSE06": 9.56}, "static_permittivity_11": {"r²SCAN+rVV10": 8.7, "r²SCAN": 8.8, "PBEsol": 9.81, "LDA": 9.23, "HSE06": 8.21}, "optical_permittivity_33": {"r²SCAN+rVV10": 4.31, "r²SCAN": 4.27, "PBEsol": 5.02, "LDA": 4.87, "HSE06": 3.72}, "optical_permittivity_11": {"r²SCAN+rVV10": 4.26, "r²SCAN": 4.21, "PBEsol": 4.97, "LDA": 4.81, "HSE06": 3.68}, "e33_C_per_m2": {"r²SCAN+rVV10": 2.04, "r²SCAN": 2.14, "PBEsol": 1.75, "LDA": 2.69, "HSE06": 1.54}, "e31_C_per_m2": {"r²SCAN+rVV10": -0.51, "r²SCAN": -0.46, "PBEsol": -0.53, "LDA": -0.4, "HSE06": -0.49}, "e15_C_per_m2": {"r²SCAN+rVV10": -0.49, "r²SCAN": -0.47, "PBEsol": -0.47, "LDA": -0.5, "HSE06": -0.41}, "d33_pm_per_V": {"r²SCAN+rVV10": 23.5, "r²SCAN": 29.9, "PBEsol": 21.8, "LDA": 39.6, "HSE06": 16.4}, "d31_pm_per_V": {"r²SCAN+rVV10": -9.3, "r²SCAN": -10.6, "PBEsol": -8.7, "LDA": -13.2, "HSE06": -6.5}, "d15_pm_per_V": {"r²SCAN+rVV10": -13.6, "r²SCAN": -12.5, "PBEsol": -13.3, "LDA": -13.6, "HSE06": -9.9}, "d33f_pm_per_V": {"r²SCAN+rVV10": 12.01, "r²SCAN": 15.33, "PBEsol": 11.17, "LDA": 20.03, "HSE06": 9.04}, "e31f_C_per_m2": {"r²SCAN+rVV10": -1.77, "r²SCAN": -1.94, "PBEsol": -1.61, "LDA": -2.39, "HSE06": -1.35}, "thickness_coupling_kt2_percent": {"r²SCAN+rVV10": 19.6, "r²SCAN": 25.2, "PBEsol": 16.3, "LDA": 32.5, "HSE06": 14.1}, "C33_GPa": {"r²SCAN+rVV10": 170, "r²SCAN": 140, "PBEsol": 157, "LDA": 134, "HSE06": 170}, "C11_GPa": {"r²SCAN+rVV10": 196, "r²SCAN": 195, "PBEsol": 188, "LDA": 203, "HSE06": 199}, "C12_GPa": {"r²SCAN+rVV10": 125, "r²SCAN": 119, "PBEsol": 115, "LDA": 127, "HSE06": 113}, "C13_GPa": {"r²SCAN+rVV10": 105, "r²SCAN": 96, "PBEsol": 97, "LDA": 100, "HSE06": 95}, "C44_GPa": {"r²SCAN+rVV10": 36, "r²SCAN": 37, "PBEsol": 35, "LDA": 37, "HSE06": 42}, "sound_speed_along_c_km_per_s": {"r²SCAN+rVV10": 6.14, "r²SCAN": 5.81, "PBEsol": 5.81, "LDA": 5.87, "HSE06": 6.02}, "gap_eV": {"r²SCAN+rVV10": 1.21, "r²SCAN": 1.19, "PBEsol": 0.65, "LDA": 0.8, "HSE06": 2.35}, "lattice_constants_A": {"r²SCAN+rVV10": [3.245, 5.149], "r²SCAN": [3.252, 5.185], "PBEsol": [3.243, 5.196], "LDA": [3.205, 5.115], "HSE06": [3.264, 5.208]}, "what_explains_them_in_r²SCAN+rVV10": {"c_over_a": 1.587, "mean_u": 0.3853, "least_and_most_buckling_of_a_column_A": [0.47, 0.63], "volume_per_cation_site_A3": 23.47, "density_g_per_cm3": 5.6, "by_element": {"Zn": {"coordination": 4.0, "bond_A": 1.967, "bader_charge_e": 1.29, "born_charge_11_33_e": [2.08, 2.12], "shift_against_O_pm_per_MV_per_cm": 0.35, "shift_against_O_pm_per_percent_of_strain": 1.44}, "Sc": {"coordination": 3.9, "bond_A": 1.996, "bader_charge_e": 2.04, "born_charge_11_33_e": [3.26, 3.49], "shift_against_O_pm_per_MV_per_cm": 1.52, "shift_against_O_pm_per_percent_of_strain": 7.34}, "O": {"coordination": 3.9, "bond_A": 1.968, "bader_charge_e": -1.29, "born_charge_11_33_e": [-2.09, -2.13]}}, "largest_shear_stress_that_the_held_shape_leaves_GPa": 0.2, "vacancies'_and_guest_anions'_sites": [{"what": "cation vacancy", "bonded_sites": ["O", "O", "O", "O"], "nearest_dopant_A": 3.2}], "effective_polar_frequency_11_33_per_cm": [404, 328], "ions'_part_of_the_permittivity_33": {"linear": 7.04, "between fields of ±1 MV/cm": 7.03}, "with_the_ions_clamped": {"e33_C_per_m2": -0.64, "C33_GPa": 300}, "ions'_part_of_e33_C_per_m2": {"linear": 2.68, "between strains of ±0.5%": 2.72}}}}, "changes": {"from": "ZnO, stress-free", "the wurtzite phase's static permittivity along c": {"r²SCAN+rVV10": 1.83, "r²SCAN": 1.36, "PBEsol": 0.49, "LDA": 2.5, "HSE06": 0.52, "methods_agree_on_the_sign": "yes"}, "the wurtzite phase's e33, in C/m²": {"r²SCAN+rVV10": 0.71, "r²SCAN": 0.88, "PBEsol": 0.5, "LDA": 1.37, "HSE06": 0.38, "methods_agree_on_the_sign": "yes"}, "the wurtzite phase's d33 with its plane clamped, in pm/V": {"r²SCAN+rVV10": 6.06, "r²SCAN": 9.62, "PBEsol": 5.42, "LDA": 14.52, "HSE06": 3.74, "methods_agree_on_the_sign": "yes"}, "the wurtzite phase's thickness coupling kt², in %": {"r²SCAN+rVV10": 11.0, "r²SCAN": 17.4, "PBEsol": 9.4, "LDA": 25.0, "HSE06": 7.0, "methods_agree_on_the_sign": "yes"}, "the wurtzite phase's C33, in GPa": {"r²SCAN+rVV10": -53, "r²SCAN": -81, "PBEsol": -60, "LDA": -105, "HSE06": -49, "methods_agree_on_the_sign": "yes"}}, "r²SCAN+rVV10_structure_of_the_wurtzite_phase": {"cell_A": [[9.734, 0.0, 0.0], [0.0, 11.24, 0.0], [0.0, 0.0, 10.298]], "fractional_positions": {"Zn": "0.0016 0.0003 0.9974; 0.1679 0.2485 0.9978; 0.9992 0.1661 0.2486; 0.1631 0.4181 0.2509; 0.0003 0.9995 0.5023; 0.1663 0.2516 0.5029; 0.0003 0.1663 0.7502; 0.1675 0.4155 0.7517; 0.0003 0.4991 0.0007; 0.1675 0.7516 0.9970; 0.0008 0.6664 0.2516; 0.1588 0.9135 0.2437; 0.9990 0.4987 0.5027; 0.1642 0.7455 0.5040; 0.0008 0.6665 0.7515; 0.1743 0.9201 0.7515; 0.3405 0.9978 0.0269; 0.5002 0.2484 0.9973; 0.3320 0.1768 0.2435; 0.4977 0.4173 0.2504; 0.5047 0.2539 0.5031; 0.3344 0.1603 0.7511; 0.4986 0.4160 0.7522; 0.3326 0.5012 0.0033; 0.4954 0.7564 0.9983; 0.3291 0.6684 0.2513; 0.3326 0.4987 0.5002; 0.4994 0.7458 0.5055; 0.3328 0.6653 0.7510; 0.4972 0.9201 0.7430; 0.6632 0.9987 0.0035; 0.8321 0.2476 0.0024; 0.6629 0.1622 0.2485; 0.8340 0.4138 0.2516; 0.6711 0.9995 0.4962; 0.8349 0.2480 0.4988; 0.6681 0.1659 0.7496; 0.8343 0.4151 0.7523; 0.6662 0.4983 0.9982; 0.8370 0.7535 0.9965; 0.8292 0.9234 0.2490; 0.6686 0.4977 0.5062; 0.8345 0.7511 0.5046; 0.6666 0.6671 0.7569; 0.8336 0.9181 0.7496", "Sc": "0.3414 0.9970 0.4580; 0.6631 0.6726 0.2465", "O": "0.9983 0.0013 0.1889; 0.1620 0.2540 0.1896; 0.0030 0.1653 0.4417; 0.1653 0.4170 0.4429; 0.0033 0.9991 0.6932; 0.1689 0.2487 0.6939; 0.9996 0.1674 0.9412; 0.1672 0.4165 0.9428; 0.9967 0.5013 0.1926; 0.1635 0.7482 0.1893; 0.9977 0.6648 0.4431; 0.1616 0.9100 0.4400; 0.0005 0.4996 0.6939; 0.1668 0.7515 0.6946; 0.0008 0.6661 0.9426; 0.1738 0.9199 0.9443; 0.3228 0.0069 0.2182; 0.5012 0.2539 0.1895; 0.3365 0.1760 0.4399; 0.5019 0.4195 0.4424; 0.3325 0.0010 0.6682; 0.4993 0.2495 0.6940; 0.3339 0.1609 0.9440; 0.4986 0.4170 0.9436; 0.3304 0.4993 0.1947; 0.4941 0.7355 0.1843; 0.3321 0.6658 0.4438; 0.5097 0.9093 0.4579; 0.3332 0.4991 0.6916; 0.5005 0.7483 0.6970; 0.3321 0.6658 0.9411; 0.4954 0.9204 0.9363; 0.6733 0.0042 0.1875; 0.8323 0.2504 0.1936; 0.6669 0.1674 0.4421; 0.8331 0.4160 0.4433; 0.6685 0.0006 0.6904; 0.8347 0.2501 0.6904; 0.6668 0.1670 0.9398; 0.8333 0.4157 0.9437; 0.6676 0.5002 0.1931; 0.8369 0.7532 0.1908; 0.6681 0.6645 0.4423; 0.8374 0.9148 0.4416; 0.6669 0.5002 0.6964; 0.8328 0.7491 0.6946; 0.6674 0.6678 0.9493; 0.8342 0.9180 0.9398"}}, "notes_on_the_results": {"doubts": ["The methods disagree widely on the wurtzite phase's d33 with its plane clamped, in pm/V: from 9.04 to 20.03."]}, "run_times": ["one phase's search with PET-MAD, and its r²SCAN+rVV10 relaxations in our DFT code, 2 runs (95 atoms): 273 to 601 s each on 8 vCPUs (AMD EPYC, Intel Xeon).", "r²SCAN+rVV10 relaxations and responses to fields and strains, for 1 phase, in our DFT code (95 atoms): 3,635 s on 16 vCPUs (AMD EPYC).", "the phases relaxed again in r²SCAN, in our DFT code, with steps from PET-MAD (95 atoms): 61 s on 8 vCPUs (AMD EPYC).", "r²SCAN relaxations and responses to fields and strains, for 1 phase, in our DFT code (95 atoms): 6,440 s on 16 vCPUs (Intel Xeon).", "the phases relaxed again in PBEsol, in our DFT code, with steps from PET-MAD (95 atoms): 43 s on 8 vCPUs (Intel Xeon).", "PBEsol relaxations and responses to fields and strains, for 1 phase, in our DFT code (95 atoms): 3,580 s on 16 vCPUs (Intel Xeon).", "the phases relaxed again in LDA, in our DFT code, with steps from PET-MAD (95 atoms): 40 s on 8 vCPUs (Intel Xeon).", "LDA relaxations and responses to fields and strains, for 1 phase, in our DFT code (95 atoms): 2,681 s on 16 vCPUs (AMD EPYC).", "HSE06 relaxations and responses to fields and strains, for 1 phase, in our DFT code (95 atoms): 11,143 s on 16 vCPUs (Intel Xeon)."]}